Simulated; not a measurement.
{"formula": "AgInS2", "space_group": "Pna2_1", "property": "infrared spectrum", "method": {"name": "r²SCAN, from the harmonic vibrations at Γ and the Born charges", "program": "dft", "known_error": "In our tests of r²SCAN on 200 measured infrared and Raman lines of 41 crystals, half of the frequencies were within 1.6% and nine in ten within 7%, soft ones worst, but no intensity was compared with a measurement."}, "notes": ["By symmetry, the optical modes are 12A2, seen in Raman spectra alone; and 11A1 + 11B1 + 11B2, seen in both Raman and infrared spectra.", "The lines are at their harmonic, transverse frequencies. Stability away from Γ wasn't calculated. Only some are described one by one, mostly the strongest. Intensities are areas, averaged over directions and for a mole of the formula as it's written. A relative one has the largest as 100, and is null where symmetry forbids the line. Brackets give the direction of the field that is absorbed. Only the main shares of the kinetic energy are given. A line with no motion named may still stretch bonds.", "The remaining notes are on the crystal's structure and ground state.", "r²SCAN puts Cu's and Ag's filled d levels too high, so such a compound's gap is typically 0.6 to 1.1 eV too narrow, and can close."], "caution": "Some of these results are doubtful; see the notes after them.", "structure": {"cell": {"a": 7.049, "b": 8.299, "c": 6.743}, "sites": [["Ag", "4a", 0.0883, 0.1239, 0], ["In", "4a", 0.077, 0.6258, -0.0043], ["S", "4a", 0.0718, 0.6217, 0.3641], ["S", "4a", 0.0892, 0.1286, 0.3787]], "relaxed_in": "r²SCAN", "starting_structure": "a measured one from the Crystallography Open Database"}, "values": {"infrared_active_lines": 33, "strongest_line_cm-1": 277, "its_intensity_km_per_mol": 188, "total_intensity_km_per_mol": 1033, "highest_polar_longitudinal_frequency_cm-1": 343, "lines": [{"frequency_cm-1": 32, "symmetry": "A2", "relative_intensity": null, "raman_active": true, "kinetic_energy": "Ag 76%"}, {"frequency_cm-1": 196, "symmetry": "B1 (∥ a)", "relative_intensity": 64, "raman_active": true, "kinetic_energy": "S 83%", "motion": "stretches Ag–S"}, {"frequency_cm-1": 204, "symmetry": "A1 (∥ c)", "relative_intensity": 61, "raman_active": true, "kinetic_energy": "S 85%", "motion": "stretches Ag–S"}, {"frequency_cm-1": 215, "symmetry": "B2 (∥ b)", "relative_intensity": 35, "raman_active": true, "kinetic_energy": "S 84%", "motion": "stretches Ag–S"}, {"frequency_cm-1": 272, "symmetry": "A1 (∥ c)", "relative_intensity": 55, "raman_active": true, "kinetic_energy": "S 80%, In 19%", "motion": "stretches In–S and Ag–S"}, {"frequency_cm-1": 277, "symmetry": "B2 (∥ b)", "relative_intensity": 100, "raman_active": true, "kinetic_energy": "S 75%, In 24%", "motion": "stretches In–S"}, {"frequency_cm-1": 316, "symmetry": "B1 (∥ a)", "relative_intensity": 82, "raman_active": true, "kinetic_energy": "S 87%", "motion": "stretches In–S"}, {"frequency_cm-1": 322, "symmetry": "B2 (∥ b)", "relative_intensity": 24, "raman_active": true, "kinetic_energy": "S 92%", "motion": "stretches In–S"}, {"frequency_cm-1": 325, "symmetry": "A1 (∥ c)", "relative_intensity": 51, "raman_active": true, "kinetic_energy": "S 87%", "motion": "stretches In–S"}, {"frequency_cm-1": 329, "symmetry": "B1 (∥ a)", "relative_intensity": 7, "raman_active": true, "kinetic_energy": "S 93%", "motion": "stretches In–S"}], "all_absorbing_lines_cm-1": [33, 34, 35, 44, 53, 57, 58, 60, 73, 74, 101, 118, 121, 129, 129, 196, 197, 204, 213, 215, 222, 268, 269, 272, 277, 291, 297, 308, 316, 322, 325, 327, 329], "their_relative_intensities": [0, 0, 0, 0, 0, 0, 0, 0, 0, 0, 1, 4, 1, 0, 0, 64, 8, 61, 7, 35, 0, 12, 20, 55, 100, 3, 1, 8, 82, 24, 51, 4, 7]}, "ground_state": {"method": "r²SCAN", "program": "dft", "energy_above_hull_meV_per_atom": 0, "magnetic_order": "none"}, "notes_on_the_results": {"notes": ["The second strongest line, at 316 cm⁻¹, is 82% as strong as the strongest, so a small error could make them change places.", "The Born charges, as means over directions and each element's atoms, are 1.10 for Ag, 2.87 for In and −1.98 for S."]}, "run_times": {"this_property": ["r²SCAN DFPT Γ-point phonons, permittivity and Born charges with their ground state (16 atoms, 72 k-points, 1,200-point k-mesh for the field's response in a reduced basis): 31 min on 16 vCPUs (Intel Xeon)."]}}